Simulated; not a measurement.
{"formula": "Zn2NiO4", "space_group": "Imma", "property": "relaxed structure and formation energy", "method": {"name": "r²SCAN+U (U = 2.4 eV on Ni)", "program": "dft", "known_error": "On oxides and halides with a U in our tests, it missed measured formation enthalpies by 0.03 eV per atom and volumes by 1% on average. Its competing phases and elements may have used any of our builds. Put on one zero, their energies agreed within 0.13 meV per atom in nine of ten, but about one magnetic run in fifty ended in another state."}, "notes": ["A learned potential took the relaxation's first steps, and DFT finished it. No distortion of lower symmetry was looked for, except any that an order of spins or orbitals brings, so the crystal may be unstable against one.", "The hull is built from a list of measured and predicted phases of these elements, in the same method. Most of those were relaxed by a learned potential and then loosely by DFT, which in a few left the potential's cell as it was.", "The energies of the metals with a U, and of O₂, F₂ and Cl₂, each have a shift that is fitted to measured formation enthalpies.", "The states at the Fermi level are averaged over about 0.1 eV.", "A label such as Zn1 counts that element's sites, in the structure's order.", "The formation energy is relative to hcp Zn, Ni's fitted energy and O₂'s fitted energy.", "Our list of phases has no other structure of this formula, so none was compared.", "r²SCAN+U can choose the wrong magnetic order, or give one to a crystal that really has none."], "caution": "Some of these results are doubtful; see the notes after them.", "values": {"formation_energy_eV_per_atom": -1.269, "energy_above_hull_meV_per_atom": 75, "band_gap_eV": 0.0, "states_at_fermi_level_per_eV_per_atom": 0.28, "unenhanced_sommerfeld_coefficient_mJ_per_K2_per_mol_of_atoms": 0.66, "density_g_per_cm3": 5.94, "volume_Å3_per_atom": 10.12, "magnetic_order": "ferrimagnetic", "kind_of_order_is_decided_in_this_method": true, "net_moment_μB_per_formula_unit": 0.0, "dimensions_of_bonding": 3, "is_polar": false, "nearest_neighbours_Å": {"Ni–O": 1.87, "Zn–O": 1.93}, "neighbours": {"Zn1": "6 O (4 at 2.00 and 2 at 2.13 Å) [ZnO₆ octahedron, angles 80 to 100°]", "Zn2": "4 O (2 at 1.93 and 2 at 1.99 Å) [ZnO₄ tetrahedron]", "Ni": "6 O (2 at 1.87 and 4 at 1.94 Å) [NiO₆ octahedron, angles 83 to 97°]", "O1": "1 Ni at 1.87 Å and 3 Zn (1 at 1.93 and 2 at 2.00 Å)", "O2": "2 Ni at 1.94 Å and 2 Zn at 1.99 and 2.13 Å"}, "shortest_distances_of_other_pairs_Å": {"Zn–Zn": 2.88, "Ni–Ni": 2.91, "Zn–Ni": 2.94}, "lowest_mixture_of_other_formulas": [{"formula": "ZnNi2O4", "space_group": "I4_1/a", "share_of_atoms": 0.5, "formation_energy_eV_per_atom": -1.222, "structure_is_from": "the Materials Project"}, {"formula": "ZnO", "space_group": "P6_3mc", "share_of_atoms": 0.429, "formation_energy_eV_per_atom": -1.71, "structure_is_from": "the Materials Project"}, {"formula": "O2", "share_of_atoms": 0.071}], "energy_above_that_mixture_meV_per_atom": 75}, "structure": {"cell": {"a": 5.761, "b": 5.825, "c": 8.444}, "sites": [["Zn", "4c", 0.25, 0.25, 0.25], ["Zn", "4e", 0, 0.25, 0.6411], ["Ni", "4a", 0, 0, 0], ["O", "8h", 0, 0.0148, 0.2214], ["O", "8i", 0.2221, 0.25, 0.9985]], "relaxed_in": "r²SCAN+U (U = 2.4 eV on Ni)", "before_relaxation": {"source": "a guess, made by putting other elements into another crystal's structure, and relaxing or resizing it with learned potentials", "space_group": "Imma", "cell": {"a": 5.812, "b": 5.821, "c": 8.379}, "sites": [["Zn", "4c", 0.25, 0.25, 0.25], ["Zn", "4e", 0, 0.25, 0.6421], ["Ni", "4a", 0, 0, 0], ["O", "8h", 0, 0.0156, 0.2225], ["O", "8i", 0.2158, 0.25, 0.9962]]}}, "notes_on_the_results": {"notes": ["Through its 6 O, Zn1 shares edges with 2 Zn and 4 Ni, and corners with 6 Zn (Zn–O–Zn 118 to 122°). Through its 4 O, Zn2 shares corners with 6 Zn (Zn–O–Zn 118 to 122°) and 6 Ni. Through its 6 O, Ni shares edges with 4 Zn and 2 Ni, and corners with 6 Zn.", "The relaxed crystal is itself among the listed phases, one built by analogy with a form of Zn₂PtO₄.", "Occupations of the d shells' natural orbitals, out of 1 for each spin, with U = 2.4 eV on Ni: Ni, majority 1.00, 0.99 × 2, 0.75, 0.63 and minority 1.00 × 3, 0.41, 0.35.", "The electrons with a U may settle in several states, and this is the lowest that a search found in this cell.", "It has no gap, as the valence and conduction bands overlap, by at least 0.68 eV.", "The crystal comes out as a metal with its U, which suits insulators: a U favours moments, and an order of charges or orbitals that would open a gap can be missed."]}, "run_times": {"relaxation_and_ground_state": ["The learned potential PET-OMat, first guess at the structure, which DFT may not use (14 atoms): 12 s on 4 vCPUs (AMD EPYC).", "r²SCAN+U single point, 22 runs (14 atoms): from 7 s (5×5×5 k-mesh, light settings) to 23 s (5×5×5 k-mesh, spin-polarised, light settings) on 4 vCPUs (AMD EPYC), summing to 4.8 min.", "r²SCAN+U single point, 11 runs (spin-polarised): from 10 s (28 atoms, 64 k-points, light settings) to 42 s (56 atoms, 32 k-points, light settings) on 16 vCPUs (AMD EPYC), summing to 3.8 min.", "r²SCAN+U search for the lowest filling of the orbitals, 3 runs (14 atoms, 16 k-points, spin-polarised, light settings): 9 to 51 s each on 4 vCPUs (AMD EPYC), summing to 78 s.", "r²SCAN+U relaxation, 4 runs: from 14 s (14 atoms, 300 k-points, spin-polarised, 7 steps) to 27 s (28 atoms, 150 k-points, spin-polarised, 5 steps) on 16 vCPUs (AMD EPYC), summing to 78 s.", "r²SCAN+U single point with band energies, 5 runs (14 atoms, 576 k-points, spin-polarised): from 10 s (bands at 19 k-points) to 31 s (bands at 399 k-points) on 16 vCPUs (AMD EPYC), summing to 1.9 min.", "Together these used 2.3 vCPU-hours."]}}